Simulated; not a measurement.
{"formula": "Sc5Co2Zn", "space_group": "I4/mcm", "property": "Bader charges", "method": {"name": "r²SCAN, with Bader's analysis of the density", "program": "our DFT code", "known_error": "In our tests on over 100 crystals, our DFT code's and VASP's mean charges of an element differed by 0.01 e in the median, and by about 0.3 e at most, in perchlorates, where our DFT code's match a calculation with all the electrons."}, "notes": ["A Bader charge is not an oxidation state: in a salt it's usually smaller, and in an alloy it also counts how the atoms share the space.", "Our own script averages the atoms' charges, and gives any maximum of the density on a bond between two like atoms of a non-metal or metalloid to those atoms.", "Electrons between the atoms, as in an electride, count as an atom's unless the density has a maximum there.", "The remaining notes are on the crystal's structure and ground state.", "r²SCAN puts the magnetic metals Cr, Fe and Co too low in energy beside many of their compounds, so one that has been made can seem unstable, most of all where that element is among its competing phases."], "caution": "The crystal's structure or ground state is in some doubt; see the notes after the results.", "structure": {"cell": {"a": 7.087, "c": 11.939}, "sites": [["Sc", "4c", 0, 0, 0], ["Sc", "16l", 0.1597, 0.6597, 0.1386], ["Co", "8h", 0.3648, 0.8648, 0], ["Zn", "4a", 0, 0, 0.25]], "relaxed_in": "r²SCAN", "starting_structure": "a calculated one from the Alexandria database"}, "values": {"mean_charges_e": {"Sc": 1.3, "Co": -2.21, "Zn": -2.03}, "mean_basin_volumes_Å3": {"Sc": 13.3, "Co": 25.9, "Zn": 31.1}, "electrons_outside_the_atoms_per_formula_unit": 0.04}, "ground_state": {"method": "r²SCAN", "program": "our DFT code", "energy_above_hull_meV_per_atom": 74, "magnetic_order": "antiferromagnetic", "kind_of_order_is_decided_in_this_method": false}, "notes_on_the_results": {"notes": ["The density has maxima away from the nuclei, whose 0.04 electrons per formula unit belong to no atom.", "The remaining notes are on the crystal's structure and ground state.", "The magnetic order is undecided, since the lowest states are too close to rank with confidence. DFT often gives a metal weak moments that the real one lacks, so this one's may not be real."]}, "run_times": {"this_property": ["Our DFT code, r²SCAN single point with Bader charges (16 atoms, 288 k-points, spin-polarised): 1.8 min on 16 vCPUs (AMD EPYC)."]}}